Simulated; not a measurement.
{"formula": "Sc2Co3Ni", "space_group": "P6_3/mmc", "property": "magnetocrystalline anisotropy and orbital moments", "method": {"name": "r²SCAN with spin–orbit coupling, in the projected form, by second variation, summed by tetrahedra, without the spins' canting", "program": "dft", "known_error": "On 20 ferromagnetic metals in our tests, given their measured structures and orders, it had the measured easy direction for 16 and the anisotropy constant within a factor of two for 10, but another order can reverse its sign. r²SCAN has no unique form for spins that can tilt. On 60 random magnets with small cells, in the DFT code but with smearing, older PAW data and coarser k-meshes, the spin–orbit part in its multicollinear form, which we trust less, differed from the projected form's by a median of 21%, and had the other sign for 6."}, "notes": ["The anisotropy field is 2K/M, the magnetic hardness is √(K/μ₀M²), and the bound on the energy product is for a coercivity as large as that field.", "The anisotropy is for 0 K, and includes the dipolar energy. We haven't tested the orbital moments against measurements.", "The remaining notes are on the crystal's structure and ground state.", "r²SCAN puts the magnetic metals Cr, Fe and Co too low in energy beside many of their compounds, so one that has been made can seem unstable, most of all where that element is among its competing phases.", "r²SCAN can give a metal moments that are too large, or that the real one lacks, and can choose the wrong order."], "structure": {"cell": {"a": 4.781, "c": 8.302}, "sites": [["Sc", "4f", "1/3", "2/3", 0.0694], ["Co", "6h", 0.8323, 0.6646, 0.25], ["Ni", "2a", 0, 0, 0]], "relaxed_in": "r²SCAN", "starting_structure": "a calculated one from the Alexandria database"}, "values": {"anisotropy_constant_MJ_per_m3": 0.44, "anisotropy_energy_meV_per_magnetic_atom": 0.074, "easy_axis": "c", "direction_is_clear_of_the_k_point_error": true, "anisotropy_field_T": 2.2, "magnetic_hardness_parameter": 1.49, "bound_on_the_energy_product_kJ_per_m3": 49, "spin_magnetisation_T": 0.5, "orbital_moments_μB": {"spins along c": {"Sc": -0.007, "Co": 0.07, "Ni": 0.021}, "spins along a": {"Sc": -0.013, "Co": 0.063, "Ni": 0.014}}}, "ground_state": {"method": "r²SCAN", "program": "dft", "energy_above_hull_meV_per_atom": 6, "magnetic_order": "ferromagnetic"}, "notes_on_the_results": {"notes": ["Spin–orbit coupling is added to the collinear state by second variation. In r²SCAN the spin moments within atomic spheres are Sc −0.33, Co 1.60, Ni 0.24 μB. The magnetic atoms are taken to be those of Co.", "The easy axis is c. Spins at right angles to it, along a, cost 0.074 meV per magnetic atom more, so K = 0.44 MJ/m³, to within about 0.03 from the k-points and how they are summed.", "In meV per magnetic atom, the energy along a less that along c is made of +0.097 from spin–orbit coupling in second variation with smearing, −0.002 from removing the smearing and −0.021 from the dipolar fields between the atoms (without a sample's shape). Half the change in each element's spin–orbit energy is Sc −0.005, Co +0.106, Ni −0.005. That splits what two elements cause together equally between them, and would add up to the first part if second order were exact.", "Orbital moments are means over a site's atoms, projected on orthogonalised (Löwdin) atomic orbitals, in second variation, and positive where parallel to the atom's spin.", "The dipolar part is summed over the spin density of the run without spin–orbit coupling. It leaves out each atom's field on itself, taking an atom to be all the points that lie nearest to it. With touching spheres as the atoms, it would be −0.020 meV per magnetic atom, in place of −0.021.", "In its projected form, r²SCAN sees the spin density only along the direction that is being tested, so a tilt of the spins away from that direction has no exchange field. Symmetry lets the spins cant when they lie along some of these directions. The projected form leaves out the energy of that canting, which can exceed the whole anisotropy, and reverse its sign.", "The finest k-mesh has 2,560 points. The directions' energies are summed on it by tetrahedra, which have no smearing but converge more slowly with the k-mesh. The density, the spin and orbital moments and the elements' shares have a Gaussian smearing of 0.1 eV. The PAW data and the cutoff, of 561 eV, are the defaults of the DFT code.", "The remaining notes are on the crystal's structure and ground state.", "The crystal lies 6 meV per atom above another structure of this formula, one from Alexandria in space group R-3m."]}, "run_times": {"this_property": ["r²SCAN single point (12 atoms, 320 k-points, spin-polarised): 25 s on 4 vCPUs (Intel Xeon).", "NumPy and SciPy, dipolar sum over the spin density: 8 s on 4 vCPUs (Intel Xeon).", "r²SCAN single point with force-theorem magnetic anisotropy, continued from the converged state (12 atoms, 320 k-points, 2,560-point k-mesh for the non-self-consistent bands, spin-polarised): 4.6 min on 4 vCPUs (Intel Xeon).", "Together these used 21 vCPU-minutes."]}}